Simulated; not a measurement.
{"formula": "Nb3Au", "space_group": "Pm-3n", "property": "sound speeds, the Debye temperature, and rough estimates of the thermal conductivity", "method": {"name": "Christoffel's equation for sound, starting from the crystal as relaxed in revPBE", "program": "dft", "run_in": "revPBE", "by_quantity": ["Debye temperature, longitudinal speed of sound, transverse speed of sound: revPBE, from the elastic constants"], "in_general": "The elastic constants, from strained cells in the ground state's own method, give the speeds and the Debye temperature. Cahill's model gives the conductivity of a glass, and Slack's formula a rough one for the crystal, with no scattering calculated and the anharmonicity guessed from Poisson's ratio. In our test on 51 measured crystals, with r²SCAN's elastic constants, Slack's was typically off by a factor of 2.6, either way. The ground state's own program gives the stresses. Our own scripts fit the elastic constants to them, and apply the published formulas."}, "values": {"longitudinal_sound_speed_of_a_polycrystal_in_km/s": 4.86, "shear_sound_speed_of_a_polycrystal_in_km/s": 2.35, "Debye_mean_of_the_sound_speeds_in_km/s": 2.58, "highest_sound_speed_in_any_direction_in_km/s": 5.47, "lowest_sound_speed_in_any_direction_in_km/s": 1.89, "acoustic_impedance_of_a_polycrystal_in_MRayl": 52.8, "Debye_temperature_from_the_elastic_constants_in_K": 292, "least_lattice_thermal_conductivity_at_300_K_by_Cahill's_model_in_W/(m_K)": 0.71, "lattice_thermal_conductivity_at_300_K_by_Slack's_formula_in_W/(m_K)": null}, "structure": {"cell": {"a": 5.258}, "sites": [["Nb", "6c", 0.25, 0, 0.5], ["Au", "2a", 0, 0, 0]], "relaxed_in": "revPBE", "starting_structure": "a measured one from the Crystallography Open Database"}, "notes_on_the_results": {"notes": ["Sound, from the elastic constants by the DFT code's revPBE: in a polycrystal 4.86 km/s lengthwise and 2.35 in shear, from a bulk modulus of 176 GPa, a shear modulus of 60.2 GPa and a density of 10.87 g/cm³. Its acoustic impedance is 52.8 MRayl.", "The three waves' speeds in km/s are 5.47, 1.89 and 1.89 along a. Over all directions they range from 1.89 to 5.47.", "Debye temperature: 292 K, from a mean speed of 2.58 km/s, which is over the single crystal's directions and weights the slowest waves most.", "Cahill's model gives 0.71 W/(m K) at 300 K for the conductivity that its lattice would have as a glass, which is roughly the least that it could have.", "In revPBE it is a metal, whose electrons carry and scatter heat, so Slack's estimate is left out."]}, "run_times": {"this_calculation": ["revPBE relaxation in a fixed cell for the elastic constants, 2 runs (8 atoms, 13×13×13 k-mesh): 31 s (4 steps) and 62 s (5 steps) on 16 vCPUs."]}}